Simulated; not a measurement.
{"formula": "Fr2RbAmF6", "space_group": "R-3m", "property": "Bader charges", "method": {"name": "r²SCAN, with Bader's analysis of the density", "program": "our DFT code", "known_error": "In our tests on over 100 crystals, our DFT code's and VASP's mean charges of an element differed by 0.01 e in the median, and by about 0.3 e at most, in perchlorates, where our DFT code's match a calculation with all the electrons."}, "notes": ["A Bader charge is not an oxidation state: in a salt it's usually smaller, and in an alloy it also counts how the atoms share the space.", "Our own script averages the atoms' charges, and gives any maximum of the density on a bond between two like atoms of a non-metal or metalloid to those atoms.", "The values leave out spin–orbit coupling.", "The remaining notes are on the crystal's structure and ground state.", "Nearly all the compounds of Am and Fr from which the hull is built are copies of like elements' compounds, so a missing competing phase is likelier than usual.", "A partly filled 5f shell has several states in r²SCAN, and a calculation can end in one that is up to 0.1 eV per atom above the lowest, with another gap and another ranking of the magnetic orders. An order of the 5f electrons can distort a crystal far more here than it really does: in our tests it strained a cubic one by 3.5%. In our tests against measurement, r²SCAN bound trivalent americium too weakly, by about 0.8 eV for each Am atom, and tetravalent by 0.4. So it can make americium divalent where it really isn't.", "The ground state's moments on americium are the spins alone, without the orbital moments that spin–orbit coupling brings. In trivalent americium, the usual kind, the orbital moment cancels the spin, so americium may really have no moment.", "r²SCAN puts the filled 5f levels of americium too high and the empty ones too low, so the real gap may be much wider than r²SCAN's, as it was by 1.5 to 2 eV in our tests of three dioxides.", "With spin–orbit coupling a gap in r²SCAN is usually too narrow, so it needn't be nearer the real one than the gap without.", "r²SCAN can choose the wrong magnetic order, or give one to a crystal that really has none."], "caution": "The crystal's structure or ground state is in some doubt; see the notes after the results.", "structure": {"cell": {"a": 6.945, "c": 17.5}, "sites": [["Fr", "6c", 0, 0, 0.238], ["Rb", "3a", 0, 0, 0], ["Am", "3b", 0, 0, 0.5], ["F", "18h", 0.1598, 0.8402, 0.5694]], "relaxed_in": "r²SCAN", "starting_structure": "a guess, made by putting other elements into another crystal's structure, with its cell estimated from like compounds, by learned potentials and a fit to DFT's volumes"}, "values": {"mean_charges_e": {"Fr": 0.93, "Rb": 0.9, "Am": 2.24, "F": -0.83}, "mean_basin_volumes_Å3": {"Fr": 43.5, "Rb": 24.9, "Am": 18.2, "F": 18.6}}, "ground_state": {"method": "r²SCAN", "program": "our DFT code", "energy_above_hull_meV_per_atom": 15, "magnetic_order": "ferromagnetic", "kind_of_order_is_decided_in_this_method": false}, "notes_on_the_results": {"notes": ["The remaining notes are on the crystal's structure and ground state.", "The crystal's relaxation began in space group Fm-3m with 10 atoms in the primitive cell, and didn't keep that symmetry.", "The magnetic order is undecided, since the lowest states are too close to rank with confidence."]}, "run_times": {"this_property": ["Our DFT code, r²SCAN single point with Bader charges (10 atoms, 196 k-points, spin-polarised): 91 s on 4 vCPUs (Intel Xeon)."]}}